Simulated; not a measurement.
{"formula": "C26H36MnN2O14", "space_group": "P-1", "property": "electric field gradients and quadrupole couplings", "method": {"name": "r²SCAN+rVV10", "program": "dft", "known_error": "In our tests on 74 crystals, none a known magnet or with a U, 83 quadrupole couplings lay typically 10% from the measured ones, but small ones can be far off, and in four salts with nearly degenerate d orbitals Fe's Mössbauer splittings were mostly 1.6 to 3 times too large."}, "notes": ["The gradients are for atoms at rest. Vzz is the tensor's principal value of largest size. A coupling is the size of eQVzz/h, for the isotope's tabulated quadrupole moment Q (Stone, IAEA, INDC(NDS)-0833, 2021). A site's number counts its element's sites in the structure's order.", "The gradients are those of the magnetic state, whose order, uneven filling of the orbitals or slight distortion can give a site a gradient or an asymmetry that the structure's symmetry forbids. Where it makes a site's atoms differ, the largest is given. An NQR line leaves out the hyperfine field of that order, which would split it.", "Our tests had no ²H, and no ¹⁴N in a molecule. Where water or a CH₃, NH₃ or NH₄ group turns, a measured coupling is an average, and can be far smaller.", "The remaining notes are on the crystal's structure and ground state.", "Without a U, the gap in r²SCAN+rVV10 of a compound with moments on an open d shell can be several times too narrow.", "r²SCAN+rVV10 can choose the wrong magnetic order, or give one to a crystal that really has none."], "caution": "Some of these results are doubtful; see the notes after them.", "values": {"sites": {"N": {"Vzz_1e21_V_per_m2": -8.21, "asymmetry": 0.16, "isotope": "14N", "quadrupole_coupling_size_MHz": 4.06, "highest_NQR_line_MHz": 3.21}, "H1": {"Vzz_1e21_V_per_m2": 3.41, "asymmetry": 0.12, "isotope": "2H", "quadrupole_coupling_size_MHz": 0.236, "highest_NQR_line_MHz": 0.184}, "H2": {"Vzz_1e21_V_per_m2": 2.89, "asymmetry": 0.17, "isotope": "2H", "quadrupole_coupling_size_MHz": 0.2, "highest_NQR_line_MHz": 0.158}, "H3": {"Vzz_1e21_V_per_m2": 3.31, "asymmetry": 0.11, "isotope": "2H", "quadrupole_coupling_size_MHz": 0.229, "highest_NQR_line_MHz": 0.178}, "H4": {"Vzz_1e21_V_per_m2": 2.87, "asymmetry": 0.03, "isotope": "2H", "quadrupole_coupling_size_MHz": 0.198, "highest_NQR_line_MHz": 0.15}, "H5": {"Vzz_1e21_V_per_m2": 2.56, "asymmetry": 0.08, "isotope": "2H", "quadrupole_coupling_size_MHz": 0.177, "highest_NQR_line_MHz": 0.136}, "H6": {"Vzz_1e21_V_per_m2": 2.91, "asymmetry": 0.08, "isotope": "2H", "quadrupole_coupling_size_MHz": 0.201, "highest_NQR_line_MHz": 0.155}, "H7": {"Vzz_1e21_V_per_m2": 2.82, "asymmetry": 0.03, "isotope": "2H", "quadrupole_coupling_size_MHz": 0.195, "highest_NQR_line_MHz": 0.148}, "H8": {"Vzz_1e21_V_per_m2": 3.29, "asymmetry": 0.12, "isotope": "2H", "quadrupole_coupling_size_MHz": 0.227, "highest_NQR_line_MHz": 0.177}, "H9": {"Vzz_1e21_V_per_m2": 2.47, "asymmetry": 0.17, "isotope": "2H", "quadrupole_coupling_size_MHz": 0.171, "highest_NQR_line_MHz": 0.135}, "H10": {"Vzz_1e21_V_per_m2": 2.82, "asymmetry": 0.07, "isotope": "2H", "quadrupole_coupling_size_MHz": 0.195, "highest_NQR_line_MHz": 0.149}, "H11": {"Vzz_1e21_V_per_m2": 3.8, "asymmetry": 0.13, "isotope": "2H", "quadrupole_coupling_size_MHz": 0.262, "highest_NQR_line_MHz": 0.205}, "H12": {"Vzz_1e21_V_per_m2": 2.92, "asymmetry": 0.05, "isotope": "2H", "quadrupole_coupling_size_MHz": 0.202, "highest_NQR_line_MHz": 0.154}, "H13": {"Vzz_1e21_V_per_m2": 2.97, "asymmetry": 0.11, "isotope": "2H", "quadrupole_coupling_size_MHz": 0.206, "highest_NQR_line_MHz": 0.16}, "H14": {"Vzz_1e21_V_per_m2": 2.61, "asymmetry": 0.07, "isotope": "2H", "quadrupole_coupling_size_MHz": 0.181, "highest_NQR_line_MHz": 0.139}, "H15": {"Vzz_1e21_V_per_m2": 3.76, "asymmetry": 0.14, "isotope": "2H", "quadrupole_coupling_size_MHz": 0.26, "highest_NQR_line_MHz": 0.204}, "H16": {"Vzz_1e21_V_per_m2": 2.82, "asymmetry": 0.07, "isotope": "2H", "quadrupole_coupling_size_MHz": 0.195, "highest_NQR_line_MHz": 0.15}, "H17": {"Vzz_1e21_V_per_m2": 2.87, "asymmetry": 0.04, "isotope": "2H", "quadrupole_coupling_size_MHz": 0.198, "highest_NQR_line_MHz": 0.151}, "H18": {"Vzz_1e21_V_per_m2": 2.9, "asymmetry": 0.05, "isotope": "2H", "quadrupole_coupling_size_MHz": 0.201, "highest_NQR_line_MHz": 0.153}, "Mn": {"Vzz_1e21_V_per_m2": 2.87, "asymmetry": 0.74, "Vzz_axis": "at 81° to its shortest bond (to O)", "isotope": "55Mn", "quadrupole_coupling_size_MHz": 22.9, "highest_NQR_line_MHz": 6.32}, "C1": {"Vzz_1e21_V_per_m2": 3.92, "asymmetry": 0.43}, "C2": {"Vzz_1e21_V_per_m2": 3.43, "asymmetry": 0.05}, "C3": {"Vzz_1e21_V_per_m2": 1.84, "asymmetry": 0.59}, "C4": {"Vzz_1e21_V_per_m2": 1.83, "asymmetry": 0.29}, "C5": {"Vzz_1e21_V_per_m2": 3.7, "asymmetry": 0.11}, "C6": {"Vzz_1e21_V_per_m2": 2.16, "asymmetry": 0.39}, "C7": {"Vzz_1e21_V_per_m2": -3.82, "asymmetry": 0.09}, "C8": {"Vzz_1e21_V_per_m2": 4.15, "asymmetry": 0.18}, "C9": {"Vzz_1e21_V_per_m2": 2.66, "asymmetry": 0.54}, "C10": {"Vzz_1e21_V_per_m2": 2.77, "asymmetry": 0.12}, "C11": {"Vzz_1e21_V_per_m2": 3.26, "asymmetry": 0.72}, "C12": {"Vzz_1e21_V_per_m2": 3.7, "asymmetry": 0.16}, "C13": {"Vzz_1e21_V_per_m2": 3.0, "asymmetry": 0.03}, "O1": {"Vzz_1e21_V_per_m2": -13.3, "asymmetry": 0.71, "isotope": "17O", "quadrupole_coupling_size_MHz": 8.26, "highest_NQR_line_MHz": 2.29}, "O2": {"Vzz_1e21_V_per_m2": -12.9, "asymmetry": 0.52, "isotope": "17O", "quadrupole_coupling_size_MHz": 7.96, "highest_NQR_line_MHz": 2.28}, "O3": {"Vzz_1e21_V_per_m2": -12.0, "asymmetry": 0.78, "isotope": "17O", "quadrupole_coupling_size_MHz": 7.43, "highest_NQR_line_MHz": 2.04}, "O4": {"Vzz_1e21_V_per_m2": -11.6, "asymmetry": 0.83, "isotope": "17O", "quadrupole_coupling_size_MHz": 7.16, "highest_NQR_line_MHz": 1.95}, "O5": {"Vzz_1e21_V_per_m2": -12.5, "asymmetry": 0.8, "isotope": "17O", "quadrupole_coupling_size_MHz": 7.73, "highest_NQR_line_MHz": 2.11}, "O6": {"Vzz_1e21_V_per_m2": 17.3, "asymmetry": 0.65, "isotope": "17O", "quadrupole_coupling_size_MHz": 10.7, "highest_NQR_line_MHz": 3.01}, "O7": {"Vzz_1e21_V_per_m2": -14.9, "asymmetry": 0.75, "isotope": "17O", "quadrupole_coupling_size_MHz": 9.25, "highest_NQR_line_MHz": 2.55}}}, "structure": {"cell": {"a": 7.168, "b": 7.496, "c": 13.514, "alpha": 85.7, "beta": 83.25, "gamma": 73.27}, "sites": [["N", "2i", 0.335, 0.763, 0.7524], ["H", "2i", 0.0119, 0.3455, 0.0744], ["H", "2i", 0.0907, 0.6272, 0.0256], ["H", "2i", 0.114, 0.1581, 0.8284], ["H", "2i", 0.1343, 0.5471, 0.409], ["H", "2i", 0.1286, 0.0434, 0.6382], ["H", "2i", 0.1845, 0.2945, 0.54], ["H", "2i", 0.1908, 0.1488, 0.1881], ["H", "2i", 0.197, 0.8091, 0.1463], ["H", "2i", 0.2595, 0.9542, 0.8252], ["H", "2i", 0.2368, 0.8966, 0.318], ["H", "2i", 0.3259, 0.1792, 0.9539], ["H", "2i", 0.3325, 0.6089, 0.5258], ["H", "2i", 0.3645, 0.8371, 0.0616], ["H", "2i", 0.3826, 0.0186, 0.6075], ["H", "2i", 0.3282, 0.3085, 0.0398], ["H", "2i", 0.3985, 0.6035, 0.8816], ["H", "2i", 0.4372, 0.3026, 0.6191], ["H", "2i", 0.4663, 0.3004, 0.8021], ["Mn", "1a", 0, 0, 0], ["C", "2i", 0.1232, 0.52, 0.2121], ["C", "2i", 0.157, 0.4043, 0.3895], ["C", "2i", 0.1562, 0.3671, 0.2902], ["C", "2i", 0.1868, 0.2621, 0.4632], ["C", "2i", 0.1875, 0.1825, 0.2649], ["C", "2i", 0.2162, 0.0396, 0.337], ["C", "2i", 0.216, 0.079, 0.4365], ["C", "2i", 0.2652, 0.9534, 0.6026], ["C", "2i", 0.317, 0.7643, 0.6549], ["C", "2i", 0.3495, 0.6015, 0.6045], ["C", "2i", 0.3875, 0.5988, 0.8026], ["C", "2i", 0.4057, 0.4319, 0.6572], ["C", "2i", 0.4248, 0.4295, 0.7581], ["O", "2i", 0.054, 0.7139, 0.9673], ["O", "2i", 0.0767, 0.6871, 0.2373], ["O", "2i", 0.1444, 0.475, 0.1212], ["O", "2i", 0.1987, 0.0619, 0.8698], ["O", "2i", 0.2321, 0.8961, 0.0943], ["O", "2i", 0.2476, 0.9288, 0.5012], ["O", "2i", 0.4064, 0.2418, 0.9831]], "relaxed_in": "r²SCAN+rVV10", "starting_structure": "a measured one from the Crystallography Open Database"}, "ground_state": {"method": "r²SCAN+rVV10", "program": "dft", "energy_above_hull_meV_per_atom": 146, "magnetic_order": "ferromagnetic", "kind_of_order_is_decided_in_this_method": false}, "notes_on_the_results": {"notes": ["By Löwdin's projections, Mn's d orbitals hold 5.22 electrons, and dxy + dx²−y² − (dxz + dyz)/2 − dz² is +0.01, with z along the axis of Vzz. These counts move charge from anions to cations, so they compare only between sites with like neighbours, and to about 0.03 electron. A positive imbalance makes Vzz more positive, but uneven p orbitals, which aren't counted, often outweigh it.", "Where the asymmetry is near 1, Vzz's sign and axis say little.", "The remaining notes are on the crystal's structure and ground state.", "Its volume ends 7% smaller than in the measured structure from which it began. The calculation leaves out thermal and zero-point expansion.", "The magnetic order is undecided, since the lowest states are too close to rank with confidence. The spins lie 7.2 Å or more apart and hardly couple, so they would be paramagnetic at all but the lowest temperatures."]}, "run_times": {"this_property": ["r²SCAN+rVV10 single point with electric field gradients (79 atoms, 96 k-points, spin-polarised): 2.6 min on 16 vCPUs (AMD EPYC).", "r²SCAN+rVV10 single point (79 atoms, 96 k-points, spin-polarised): 4.6 min on 16 vCPUs (Intel Xeon).", "Together these used 1.9 vCPU-hours."]}}